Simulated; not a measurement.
{"formula": "ZnInGaO4", "crystal": "ordered InGaZnO4", "space_group": "R3m", "property": "how much a point defect lowers the lattice thermal conductivity", "of": {"defect": "Sn on Ga's site", "site": "3a (0, 0, 0.4313)", "charge": 1, "unpaired_electrons": 0, "guest's_distance_from_that_site_in_r²SCAN_Å": 0.01, "masses_amu": {"Sn": 118.7, "Ga": 69.7}, "1e20_per_cm3_as_percent_of_the_atoms": 0.12}, "series": ["Defects on Ga's site in ordered InGaZnO4, at a charge of +1, as scatterers of heat", "Sn on Ga's site in ordered InGaZnO4, at each charge, as a scatterer of heat", "Sn on Ga's site in different crystals, at a charge of +1, as a scatterer of heat"], "method": {"programs": "VASP 6.6.1 for the forces, phono3py 4.13 for three-phonon scattering and the Boltzmann equation, FourPhonon 1.3 for four-phonon scattering, and our own scripts for the sum over the three lowest branches, isotope scattering (by Tamura's formula), relaxations, force constants and T-matrix", "steps": ["The defect's spin and starting structure were taken from a separate search of ours in VASP, among several structures. By that search's energies in r²SCAN, set against HSE06's band edges, this is its stable charge for Fermi levels from 0 to 3 eV above the valence-band top, in a gap of 3.03 eV.", "It was relaxed in r²SCAN in supercells of 63 and 175 sites, and from r²SCAN's structure in HSE06 and in PBEsol in 63, each at that method's own lattice constants, in a uniform background charge. Its distances and stretching constants are given for the large supercell in r²SCAN, and for the small one in the other two.", "In each of those, force constants were calculated for the guest and its first neighbours, and for any far-moved or spin-bearing atoms and their neighbours, by moves of ±0.02 Å, with symmetry used for equivalent atoms. In r²SCAN's small supercell that was done for the nearest 15 atoms, out to about the second neighbours, and every method takes the outer ones' part from there. HSE06 and PBEsol take the change from the small supercell to the large one from r²SCAN. Further out, to about 9 Å, the change in the force constants comes from the defect's strain and the pure crystal's third-order constants.", "Each phonon's rate of scattering is the T-matrix's, which holds to all orders for one defect in an endless crystal (after Mingo and others, 2010). It's averaged over the defect's orientations, multiplied by the concentration, and added to the phonon's other rates. A rate that is given for a frequency is a weighted mean over the phonons within about 12% of it, each scaled to it as the fourth power (or within about 20% and as the square, for the pure crystal's). So near a sharp resonance it can be far from the rate at that very frequency. Mass and bonds interfere, so their separate parts don't add up to the whole. A resonance here is a frequency at which one scattering channel's phase shift rises through an odd multiple of π/2, where that channel scatters as strongly as it can. It may be sharp or very broad, and is counted only if the shift goes on by at least 0.1π before it falls back. The shifts are found with the crystal's spectrum smoothed over about 0.2% of its highest frequency, so a resonance that needs a sharper feature of that spectrum, such as a flat band's edge, isn't counted. In 200 tests on coarser grids of frequencies and wavevectors, 96% gave the same result within 3%. In the others the lowest resonance moved by up to 60%, or was found on only one grid.", "The pure crystal was relaxed in each method, at 0 K and with no thermal expansion. HSE06's was relaxed in r²SCAN with the hybrid's change in the forces and stress added, as found in a supercell of 63 atoms.", "Its harmonic force constants come from moving each atom by ±0.02 Å, in r²SCAN in a supercell of 224 atoms. HSE06's and PBEsol's are those, plus the method's own difference from r²SCAN in 63 atoms. Each supercell has one k-point, away from Γ, and a cutoff of 420 eV. The dipoles' long-range part has VASP's Born charges in PBEsol, and the electronic permittivity in r²SCAN from our DFT code. It's multiplied by 1.07 in HSE06 and 0.89 in PBEsol, as fitted to their distant force constants.", "Its third- and fourth-order constants were fitted to the forces in small, randomly shaken supercells, in r²SCAN and in PBEsol. HSE06 has no fit of its own. It takes r²SCAN's, with the third order multiplied by 0.97, the ratio of the two methods' cubic forces in one shaken supercell.", "The conductivity is the lattice's alone, with three-phonon, four-phonon and natural isotope scattering, and is a mean over directions unless one is named. Relaxation times were summed over a mesh of 4,761 wavevectors, except in the three lowest branches, which our own script summed over 6,000 distinct ones that crowd towards Γ. There the three- and four-phonon rates are interpolated, with the three-phonon ones near Γ calculated on meshes two and four times as fine. For longer waves than were calculated, both are taken to fall as the square of the frequency. What the full solution of the Boltzmann equation adds to the relaxation times' result was taken from a mesh of 729 wavevectors, and the tunnelling between branches was added."], "known_error": "This method missed our pass mark against measurements at 300 K. For 11 impurities that give few free carriers, r²SCAN's added thermal resistivity is typically off by a factor of 1.6, either way, where the mark was 1.5. The worst three are off by 2.5 to 3, and the conductivity itself typically by 22%. Of 21 pairs of their samples that differ clearly, 15 are in the right order. A twelfth impurity gave no result. No oxide is in that check. It's much worse for dopants that give free carriers. For five in Si, 3C-SiC and GaN, the measured added resistivity is typically four times r²SCAN's, and can be far more, probably because the carriers' own scattering is left out. So these values aren't those of a crystal with that many free carriers. The change in the force constants is cut off beyond the nearest atoms, in every method alike. Against r²SCAN's own forces for a frozen sound wave, on ten dopants, that put the bonds' part of the scattering off by about 10% in the middle of the acoustic band, and by a typical factor of 1.5 (2.7 at worst) at the lowest frequencies tested, either way. Against published calculations of 12 defects, r²SCAN's added resistivity is within 40% for nine. For three shallow dopants it's about two to four times smaller than theirs, which we haven't explained."}, "results": {"r²SCAN": {"mean_conductivity_at_300_K_without_free_carriers_W_per_m_K": {"pure": 24.6, "1e17 per cm³": 24.6, "1e18 per cm³": 24.6, "1e19 per cm³": 24.4, "1e20 per cm³": 23.0, "1e21 per cm³": 17.1}, "defects_per_cm3_that_lower_it_by": {"a tenth": 1.7e+20, "half": "over 1e21"}, "with_1e20_defects_per_cm3": {"fall_at_300_K_percent": 6.5, "added_thermal_resistivity_at_300_K_m_K_per_kW": 2.8, "conductivity_at_300_K_with_part_of_the_scattering_W_per_m_K": {"the change of mass alone": 23.8, "the change of the bonds alone": 23.9}, "other_conductivities_W_per_m_K": {"across c, at 300 K": {"pure": 27.8, "with_defects": 25.8}, "along c, at 300 K": {"pure": 18.2, "with_defects": 17.6}, "at 200 K": {"pure": 43.5, "with_defects": 39.1}, "at 400 K": {"pure": 17.2, "with_defects": 16.4}, "at 600 K": {"pure": 10.6, "with_defects": 10.3}, "with boundaries that limit free paths to 20 nm, at 300 K": {"pure": 5.76, "with_defects": 5.39}, "with boundaries that limit free paths to 100 nm, at 300 K": {"pure": 10.4, "with_defects": 9.52}, "with boundaries that limit free paths to 1000 nm, at 300 K": {"pure": 17.0, "with_defects": 15.6}}, "below_which_half_of_the_heat_is_carried_by_relaxation_times_at_300_K": {"frequency_THz": {"pure": 1.7}, "free_path_nm": {"pure": 180}}, "mean_scattering_rates_of_phonons_at_300_K_per_ns": {"0.5 THz": {"by_the_defects": 0.0061, "by_their_mass_alone": 0.003, "by_their_bonds_alone": 0.0029, "in_the_pure_crystal": 1.8}, "1 THz": {"by_the_defects": 0.11, "by_their_mass_alone": 0.05, "by_their_bonds_alone": 0.046, "in_the_pure_crystal": 8.0}, "1.5 THz": {"by_the_defects": 0.76, "by_their_mass_alone": 0.31, "by_their_bonds_alone": 0.25, "in_the_pure_crystal": 21}, "2 THz": {"by_the_defects": 2.5, "by_their_mass_alone": 0.92, "by_their_bonds_alone": 0.89, "in_the_pure_crystal": 37}, "3 THz": {"by_the_defects": 26, "by_their_mass_alone": 2.0, "by_their_bonds_alone": 20, "in_the_pure_crystal": 130}, "4 THz": {"by_the_defects": 30, "by_their_mass_alone": 20, "by_their_bonds_alone": 11, "in_the_pure_crystal": 170}}}, "lowest_resonance": {"frequency_THz": 4.1}, "the_guest's_neighbours": [{"to": "3 O", "distance_Å": 2.0, "stretching_constant_eV_per_Å2": 13.5}, {"to": "1 O", "distance_Å": 2.01, "stretching_constant_eV_per_Å2": 11.8}, {"to": "1 O", "distance_Å": 2.03, "stretching_constant_eV_per_Å2": 11.4}], "Ga's_neighbours_in_the_pure_crystal": [{"to": "3 O", "distance_Å": 1.92, "stretching_constant_eV_per_Å2": 7.7}, {"to": "1 O", "distance_Å": 1.95, "stretching_constant_eV_per_Å2": 5.6}, {"to": "1 O", "distance_Å": 1.97, "stretching_constant_eV_per_Å2": 5.3}], "principal_stiffnesses_against_moving_that_atom_alone_eV_per_Å2": {"Sn": [30.0, 30.0, 31.2], "Ga in the pure crystal": [17.6, 20.7, 20.7]}}, "HSE06": {"mean_conductivity_at_300_K_without_free_carriers_W_per_m_K": {"pure": 25.5, "1e17 per cm³": 25.5, "1e18 per cm³": 25.5, "1e19 per cm³": 25.3, "1e20 per cm³": 24.0, "1e21 per cm³": 18.0}, "defects_per_cm3_that_lower_it_by": {"a tenth": 1.9e+20, "half": "over 1e21"}, "with_1e20_defects_per_cm3": {"fall_at_300_K_percent": 6.0, "added_thermal_resistivity_at_300_K_m_K_per_kW": 2.5, "conductivity_at_300_K_with_part_of_the_scattering_W_per_m_K": {"the change of mass alone": 24.6, "the change of the bonds alone": 24.8}, "other_conductivities_W_per_m_K": {"across c, at 300 K": {"pure": 28.7, "with_defects": 26.7}, "along c, at 300 K": {"pure": 19.1, "with_defects": 18.5}, "at 200 K": {"pure": 44.8, "with_defects": 40.5}, "at 400 K": {"pure": 17.8, "with_defects": 17.0}, "at 600 K": {"pure": 11.0, "with_defects": 10.7}, "with boundaries that limit free paths to 20 nm, at 300 K": {"pure": 5.88, "with_defects": 5.52}, "with boundaries that limit free paths to 100 nm, at 300 K": {"pure": 10.7, "with_defects": 9.83}, "with boundaries that limit free paths to 1000 nm, at 300 K": {"pure": 17.4, "with_defects": 16.1}}, "below_which_half_of_the_heat_is_carried_by_relaxation_times_at_300_K": {"frequency_THz": {"pure": 1.7}, "free_path_nm": {"pure": 180}}, "mean_scattering_rates_of_phonons_at_300_K_per_ns": {"0.5 THz": {"by_the_defects": 0.0056, "by_their_mass_alone": 0.0028, "by_their_bonds_alone": 0.0026, "in_the_pure_crystal": 1.7}, "1 THz": {"by_the_defects": 0.098, "by_their_mass_alone": 0.047, "by_their_bonds_alone": 0.041, "in_the_pure_crystal": 8.2}, "1.5 THz": {"by_the_defects": 0.63, "by_their_mass_alone": 0.29, "by_their_bonds_alone": 0.21, "in_the_pure_crystal": 20}, "2 THz": {"by_the_defects": 2.0, "by_their_mass_alone": 0.85, "by_their_bonds_alone": 0.74, "in_the_pure_crystal": 35}, "3 THz": {"by_the_defects": 22, "by_their_mass_alone": 1.6, "by_their_bonds_alone": 17, "in_the_pure_crystal": 120}, "4 THz": {"by_the_defects": 26, "by_their_mass_alone": 21, "by_their_bonds_alone": 9.0, "in_the_pure_crystal": 170}}}, "lowest_resonance": {"frequency_THz": 4.1}, "the_guest's_neighbours": [{"to": "3 O", "distance_Å": 1.98, "stretching_constant_eV_per_Å2": 13.8}, {"to": "2 O", "distance_Å": 2.01, "stretching_constant_eV_per_Å2": 11.6}], "Ga's_neighbours_in_the_pure_crystal": [{"to": "3 O", "distance_Å": 1.91, "stretching_constant_eV_per_Å2": 7.0}, {"to": "2 O", "distance_Å": 1.96, "stretching_constant_eV_per_Å2": 4.8}], "principal_stiffnesses_against_moving_that_atom_alone_eV_per_Å2": {"Sn": [30.4, 30.5, 31.4], "Ga in the pure crystal": [17.0, 20.2, 20.2]}}, "PBEsol": {"mean_conductivity_at_300_K_without_free_carriers_W_per_m_K": {"pure": 23.3, "1e17 per cm³": 23.3, "1e18 per cm³": 23.3, "1e19 per cm³": 23.1, "1e20 per cm³": 21.8, "1e21 per cm³": 16.3}, "defects_per_cm3_that_lower_it_by": {"a tenth": 1.8e+20, "half": "over 1e21"}, "with_1e20_defects_per_cm3": {"fall_at_300_K_percent": 6.3, "added_thermal_resistivity_at_300_K_m_K_per_kW": 2.9, "conductivity_at_300_K_with_part_of_the_scattering_W_per_m_K": {"the change of mass alone": 22.6, "the change of the bonds alone": 22.7}, "other_conductivities_W_per_m_K": {"across c, at 300 K": {"pure": 26.2, "with_defects": 24.3}, "along c, at 300 K": {"pure": 17.5, "with_defects": 16.9}, "at 200 K": {"pure": 41.0, "with_defects": 36.9}, "at 400 K": {"pure": 16.3, "with_defects": 15.5}, "at 600 K": {"pure": 10.2, "with_defects": 9.89}, "with boundaries that limit free paths to 20 nm, at 300 K": {"pure": 5.48, "with_defects": 5.12}, "with boundaries that limit free paths to 100 nm, at 300 K": {"pure": 9.81, "with_defects": 9.0}, "with boundaries that limit free paths to 1000 nm, at 300 K": {"pure": 16.0, "with_defects": 14.7}}, "below_which_half_of_the_heat_is_carried_by_relaxation_times_at_300_K": {"frequency_THz": {"pure": 1.6}, "free_path_nm": {"pure": 190}}, "mean_scattering_rates_of_phonons_at_300_K_per_ns": {"0.5 THz": {"by_the_defects": 0.007, "by_their_mass_alone": 0.0032, "by_their_bonds_alone": 0.0035, "in_the_pure_crystal": 1.9}, "1 THz": {"by_the_defects": 0.12, "by_their_mass_alone": 0.055, "by_their_bonds_alone": 0.052, "in_the_pure_crystal": 8.4}, "1.5 THz": {"by_the_defects": 0.83, "by_their_mass_alone": 0.34, "by_their_bonds_alone": 0.27, "in_the_pure_crystal": 22}, "2 THz": {"by_the_defects": 2.8, "by_their_mass_alone": 1.0, "by_their_bonds_alone": 1.0, "in_the_pure_crystal": 40}, "3 THz": {"by_the_defects": 24, "by_their_mass_alone": 2.8, "by_their_bonds_alone": 16, "in_the_pure_crystal": 120}, "4 THz": {"by_the_defects": 38, "by_their_mass_alone": 25, "by_their_bonds_alone": 13, "in_the_pure_crystal": 190}}}, "lowest_resonance": {"frequency_THz": 3.9}, "the_guest's_neighbours": [{"to": "3 O", "distance_Å": 1.99, "stretching_constant_eV_per_Å2": 12.9}, {"to": "1 O", "distance_Å": 2.02, "stretching_constant_eV_per_Å2": 11.1}, {"to": "1 O", "distance_Å": 2.03, "stretching_constant_eV_per_Å2": 10.7}], "Ga's_neighbours_in_the_pure_crystal": [{"to": "3 O", "distance_Å": 1.91, "stretching_constant_eV_per_Å2": 6.9}, {"to": "1 O", "distance_Å": 1.96, "stretching_constant_eV_per_Å2": 5.1}, {"to": "1 O", "distance_Å": 1.97, "stretching_constant_eV_per_Å2": 4.8}], "principal_stiffnesses_against_moving_that_atom_alone_eV_per_Å2": {"Sn": [27.8, 27.8, 28.8], "Ga in the pure crystal": [16.3, 19.0, 19.0]}}}, "agreement": "At 300 K, 1e20 of these defects per cm³ lower the mean conductivity by 6.5% in r²SCAN, 6% in HSE06 and 6.3% in PBEsol. So the methods agree closely on the added resistivity, whose largest value is 1.15 times the smallest. Beside that of the Ga that it replaces, the guest's mean stiffness is 55% higher in r²SCAN, 61% higher in HSE06 and 55% higher in PBEsol. In every method the changes of mass and of the bonds scatter about equally. The lowest resonance is at 4.1 THz in r²SCAN, 4.1 THz in HSE06 and 3.9 THz in PBEsol.", "structure": {"host": {"cell_in_Å": {"r²SCAN": {"a": 3.317, "c": 25.809}, "HSE06": {"a": 3.313, "c": 25.837}, "PBEsol": {"a": 3.317, "c": 25.791}}, "sites_in_r²SCAN": [["Zn", "3a", 0.0, 0.0, -0.0004], ["In", "3a", 0.0, 0.0, 0.2153], ["Ga", "3a", 0.0, 0.0, 0.4313], ["O", "3a", 0.0, 0.0, 0.0973], ["O", "3a", 0.0, 0.0, 0.3548], ["O", "3a", 0.0, 0.0, 0.507], ["O", "3a", 0.0, 0.0, 0.9232]], "starting_structure": "a calculated one from the Materials Project"}, "the_guest's_place_in_r²SCAN_as_fractions_of_the_cell": [0.0, 0.0, 0.431], "nearby_atoms_in_r²SCAN_in_Å_from_the_guest_with_x_along_a_and_y_in_the_plane_of_a_and_b": [["Sn", 0.0, 0.0, 0.0], ["O", -1.73, 1.0, -0.01], ["O", 0.0, -2.0, -0.01], ["O", 1.73, 1.0, -0.01], ["O", 0.0, 0.0, 2.01], ["O", 0.0, 0.0, -2.03], ["Zn", -1.72, 0.99, -2.57], ["Zn", 0.0, -1.98, -2.57], ["Zn", 1.72, 0.99, -2.57], ["Ga", 1.7, -2.92, 0.02], ["Ga", 1.68, 2.93, 0.02], ["Ga", -1.68, 2.93, 0.02], ["Ga", 3.38, -0.01, 0.02], ["Ga", -3.38, -0.01, 0.02], ["Ga", -1.7, -2.92, 0.02]]}, "notes": {"on all the methods": ["These values are for this defect alone, spread at random, with no clusters or precipitates. The higher concentrations may be far more than the crystal can dissolve.", "A charged defect comes with free carriers or with other defects that balance its charge, and their own scattering is left out, as is any heat that carriers conduct. For a shallow dopant, the free carriers can scatter more than the dopant does.", "The charge's pull on the ions is included only within the supercell. In 16 tests in r²SCAN, carrying it on to 11 Å by Coulomb's law typically raised the added resistivity by about 10% (from −4 to +21%), so it's probably a little low here, unless other charges screen that pull. The rates at the lowest frequencies typically rose by half, and at most nearly threefold, while some others fell. In 56 more tests it moved the lowest resonance by over 10% in about a tenth, and at most by a factor of two.", "In r²SCAN the defect has less symmetry in the small supercell than in the large one. So where HSE06 and PBEsol split neighbours or stiffnesses that are alike in r²SCAN, that's probably their small supercell's doing.", "Spin–orbit coupling is left out.", "In r²SCAN, the added resistivity at 1e20 per cm³ changes by 0.15% without the finest mesh of wavevectors, by relaxation times, and by 7.9% if the second neighbours' own force constants come from the strain alone.", "The real material's atoms are disordered, which scatters phonons strongly. This ordered model conducts much better, so a defect lowers its conductivity by a larger share.", "The pure crystal's own force constants and scattering rates were calculated once beforehand, in 1,491 core-hours, which the runs below leave out.", "VASP prints its BRMIX warning once in a charged cell's first, rough run, since that starts from neutral atoms' density. That one is harmless."]}, "run_times": ["r²SCAN relaxation in VASP (63 atoms): 927 s on 16 vCPUs (AMD EPYC).", "r²SCAN force constants in VASP, 2 runs (63 atoms): 3,079 to 3,966 s each on 16 vCPUs (AMD EPYC).", "the change in the force constants, and the supercell's stability, 4 runs: 1 to 2 s each on 4 vCPUs (AMD EPYC, Intel Xeon).", "r²SCAN relaxation in VASP (175 atoms): 3,012 s on 32 vCPUs (AMD EPYC).", "r²SCAN force constants in VASP, 4 runs (175 atoms): 2,133 to 2,714 s each on 32 vCPUs (AMD EPYC, Intel Xeon).", "the T-matrix, and the Boltzmann equation in phono3py, 3 runs: 166 to 312 s each on 16 vCPUs (AMD EPYC, Intel Xeon).", "the scattering's phase shifts, for any resonances, 3 runs: 98 to 105 s each on 16 vCPUs (AMD EPYC, Intel Xeon).", "HSE06 relaxation in VASP (63 atoms): 1,027 s on 16 vCPUs (AMD EPYC).", "HSE06 force constants in VASP, 5 runs (63 atoms): 1,853 to 2,864 s each on 16 vCPUs (AMD EPYC, Intel Xeon).", "PBEsol relaxation in VASP (63 atoms): 162 s on 16 vCPUs (Intel Xeon).", "PBEsol force constants in VASP (63 atoms): 1,126 s on 16 vCPUs (Intel Xeon)."]}